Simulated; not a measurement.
{"formula": "Li2CrZr2S6", "space_group": "C2/m", "property": "plasma frequency and Fermi velocity", "method": {"name": "r²SCAN", "program": "The DFT code and BoltzTraP2 26.3.1", "known_error": "In our tests on 28 metals, its plasma frequencies missed the measured ones by 13% in the median and were mostly too high, most of all in the magnets Fe and FeSn, at 1.7 and 2.6 times the measured."}, "notes": ["BoltzTraP2 interpolated the bands from 424 irreducible k-points. The sums over the Fermi surface are at 300 K, without spin–orbit coupling. The plasma frequency is Drude's, unscreened. All electrons are taken to have one mean free path λ, which isn't calculated. Correlations that make electrons heavier are left out.", "These are the figures of the magnetic order that is given, and can change much with that order.", "The remaining notes are on the crystal's structure and ground state.", "Without a U, r²SCAN can turn an insulating sulfide or selenide with moments into a metal, as r²SCAN did GaV₄S₈ in our tests, though most such metals had no gap in HSE06 either.", "r²SCAN can give a metal moments that are too large, or that the real one lacks, and can choose the wrong order."], "values": {"plasma_frequency_eV": 2.14, "rms_fermi_velocity_1e5_m_per_s": 3.67, "resistivity_times_mean_free_path_1e-16_ohm_m2": 41.4, "lowest_plasma_frequency_eV": 0.28, "highest_plasma_frequency_eV": 2.65, "resistivity_times_mean_free_path_along_best_axis_1e-16_ohm_m2": 27.4, "resistivity_times_mean_free_path_along_worst_axis_1e-16_ohm_m2": null}, "structure": {"cell": {"a": 6.211, "b": 10.734, "c": 6.517, "beta": 108.16}, "sites": [["Li", "4g", 0, 0.1671, 0], ["Cr", "2c", 0, 0, 0.5], ["Zr", "4h", 0, 0.3347, 0.5], ["S", "4i", 0.2358, 0, 0.2636], ["S", "8j", 0.2361, 0.1597, 0.736]], "relaxed_in": "r²SCAN", "starting_structure": "a calculated one from the Alexandria database"}, "ground_state": {"method": "r²SCAN", "program": "dft", "energy_above_hull_meV_per_atom": 32, "magnetic_order": "antiferromagnetic"}, "notes_on_the_results": {"notes": ["The plasma frequency is 2.65 eV along b, 2.59 along a and 0.28 normal to the ab plane, with a root mean square of 2.14. On their own k-mesh, these sums have 0.25 states per eV and atom at the Fermi level.", "The resistivity times λ is 27.4 × 10⁻¹⁶ Ω m² along b, 28.2 along a and 1900 normal to the ab plane, with a harmonic mean of 41.4. A product of over 999 isn't given as a value, since it is only rough, and the k-mesh's noise can make it far too low.", "The remaining notes are on the crystal's structure and ground state.", "The ground state's Fermi level lies about 0.6 eV above a gap of about 1.2 eV, with 2 electrons between them for every 22 atoms."]}, "run_times": {"this_property": ["r²SCAN single point with band energies, 5 runs (22 atoms, 256 k-points, spin-polarised): from 20 s (bands at 60 k-points) to 3.2 min (bands at 320 k-points) on 16 vCPUs, summing to 9.1 min.", "BoltzTraP2, band interpolation and Boltzmann transport, 3 runs (22 atoms, 12 bands): from 4 s (60 irreducible k-points) to 4 s (424 irreducible k-points) on 4 vCPUs, summing to 12 s.", "Together these used 2.4 vCPU-hours."]}}